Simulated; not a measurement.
{"formula": "BaHf(BO3)2", "space_group": "R-3c", "property": "infrared spectrum", "method": {"name": "r²SCAN, from the harmonic vibrations at Γ and the Born charges", "program": "dft", "known_error": "In our tests of r²SCAN on 200 measured infrared and Raman lines of 41 crystals, half of the frequencies were within 1.6% and nine in ten within 7%, soft ones worst, but no intensity was compared with a measurement."}, "notes": ["By symmetry, the optical modes are 4A1g + 9Eg, seen in Raman spectra alone; 5A2u + 10Eu, seen in infrared spectra alone; and 5A1u + 5A2g, seen in neither.", "The lines are at their harmonic, transverse frequencies. Stability away from Γ wasn't calculated. Only some are described one by one, mostly the strongest. Intensities are areas, averaged over directions and for a mole of the formula as it's written. A relative one has the largest as 100, and is null where symmetry forbids the line. Brackets give the direction of the field that is absorbed. Only the main shares of the kinetic energy are given. A line with no motion named may still stretch bonds.", "The values leave out spin–orbit coupling.", "The remaining notes are on the crystal's structure and ground state.", "The gap in r²SCAN is typically 20 to 30% too narrow, by our tests."], "structure": {"cell": {"a": 5.155, "c": 33.951}, "sites": [["Ba", "6a", 0, 0, 0.25], ["Hf", "6b", 0, 0, 0], ["B", "12c", 0, 0, 0.1312], ["O", "36f", 0.0334, 0.4594, 0.2971]], "relaxed_in": "r²SCAN", "starting_structure": "a measured one from the Crystallography Open Database"}, "values": {"infrared_active_lines": 15, "strongest_line_cm-1": 1238, "its_intensity_km_per_mol": 6920, "total_intensity_km_per_mol": 10377, "highest_polar_longitudinal_frequency_cm-1": 1405, "lines": [{"frequency_cm-1": 49, "symmetry": "Eu (⊥ c)", "relative_intensity": 0, "raman_active": false, "kinetic_energy": "Hf 62%, O 31%"}, {"frequency_cm-1": 204, "symmetry": "Eu (⊥ c)", "relative_intensity": 5, "raman_active": false, "kinetic_energy": "O 78%, Hf 18%"}, {"frequency_cm-1": 292, "symmetry": "A2u (∥ c)", "relative_intensity": 7, "raman_active": false, "kinetic_energy": "O 52%, Hf 36%"}, {"frequency_cm-1": 297, "symmetry": "Eu (⊥ c)", "relative_intensity": 22, "raman_active": false, "kinetic_energy": "O 80%, Hf 17%"}, {"frequency_cm-1": 722, "symmetry": "A2u (∥ c)", "relative_intensity": 5, "raman_active": false, "kinetic_energy": "B 80%, O 20%", "motion": "bends BO₃ groups"}, {"frequency_cm-1": 1238, "symmetry": "Eu (⊥ c)", "relative_intensity": 100, "raman_active": false, "kinetic_energy": "B 75%, O 25%", "motion": "stretches B–O antisymmetrically"}, {"frequency_cm-1": 1247, "symmetry": "Eu (⊥ c)", "relative_intensity": 2, "raman_active": false, "kinetic_energy": "B 76%, O 24%", "motion": "stretches B–O antisymmetrically"}, {"frequency_cm-1": 1263, "symmetry": "Eg", "relative_intensity": null, "raman_active": true, "kinetic_energy": "B 74%, O 26%", "motion": "stretches B–O antisymmetrically"}], "all_absorbing_lines_cm-1": [49, 79, 98, 193, 204, 219, 292, 297, 323, 611, 615, 722, 997, 1238, 1247], "their_relative_intensities": [0, 2, 1, 0, 5, 1, 7, 22, 1, 0, 2, 5, 2, 100, 2]}, "ground_state": {"method": "r²SCAN", "program": "dft", "energy_above_hull_meV_per_atom": 0, "magnetic_order": "none"}, "notes_on_the_results": {"notes": ["The Born charges, as means over directions and each element's atoms, are 2.74 for Ba, 5.13 for Hf, 2.38 for B and −2.10 for O.", "The remaining notes are on the crystal's structure and ground state.", "The crystal's relaxation began in space group R3c with 20 atoms in the primitive cell, and ended within 0.03 Å of the higher symmetry of space group R-3c."]}, "run_times": {"this_property": ["r²SCAN DFPT Γ-point phonons, permittivity and Born charges with their ground state (20 atoms, 49 k-points): 8.2 min on 16 vCPUs (AMD EPYC)."]}}